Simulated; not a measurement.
{"formula": "Sr2Ca(BO3)2", "space_group": "C2/m", "property": "electronic permittivity and Born charges", "method": {"name": "HSE06 perturbation theory, with the ions held, on the structure from r²SCAN", "program": "dft", "known_error": "In our tests of HSE06 on 19 crystals without moments, the electronic permittivity was typically 2% from the measured one, and at worst 35% too low."}, "notes": ["The indices and the reflectance, at normal incidence, hold well below the gap and above the vibrations, and the polarisability is by Clausius and Mossotti's relation. A single permittivity is a mean over directions, and the single index and the reflectance follow from the mean electronic permittivity. The principal indices are listed lowest first, and the birefringence is their spread.", "Tensors have x along a and y in the plane of a and b, and a Born tensor is that of the atom at its site's listed position, with a row for each direction of the field. An element's sites are numbered in the structure's order.", "The structure's stability wasn't tested in HSE06.", "The remaining notes are on the crystal's structure and ground state.", "The gap in r²SCAN is typically 20 to 30% too narrow, by our tests."], "structure": {"cell": {"a": 9.281, "b": 5.287, "c": 6.437, "beta": 119.08}, "sites": [["Sr", "4i", 0.2048, 0, 0.6831], ["Ca", "2a", 0, 0, 0], ["B", "4i", 0.4513, 0, 0.2524], ["O", "4i", 0.2827, 0, 0.1508], ["O", "8j", 0.0387, 0.2752, 0.2984]], "relaxed_in": "r²SCAN", "starting_structure": "a calculated one, made by putting other elements into a structure from the Materials Project or the Crystallography Open Database and relaxing it with the learned potential PET-OMat"}, "values": {"electronic_permittivity": 2.94, "refractive_index": 1.71, "principal_refractive_indices": [1.665, 1.731, 1.746], "birefringence": 0.081, "reflectance_below_the_gap": 0.069, "electronic_polarisability_Å3_per_formula_unit": 12.9, "electronic_permittivity_tensor": [[3.02, 0, 0.08], [0, 3.0, 0], [0.08, 0, 2.8]], "born_charges_e": [{"site": "Sr", "mean": 2.5, "tensor": [[2.54, 0, 0.01], [0, 2.56, 0], [-0.03, 0, 2.41]]}, {"site": "Ca", "mean": 2.44, "tensor": [[2.61, 0, -0.09], [0, 2.29, 0], [0.05, 0, 2.43]]}, {"site": "B", "mean": 1.99, "tensor": [[2.36, 0, 0.77], [0, 2.65, 0], [0.78, 0, 0.96]]}, {"site": "O1", "mean": -1.87, "tensor": [[-2.42, 0, -0.59], [0, -1.59, 0], [-0.57, 0, -1.59]]}, {"site": "O2", "mean": -1.92, "tensor": [[-1.89, 0.33, -0.08], [0.29, -2.38, 0.11], [-0.11, 0.12, -1.5]]}]}, "ground_state": {"method": "r²SCAN", "program": "dft", "energy_above_hull_meV_per_atom": 4, "magnetic_order": "none"}, "run_times": {"this_property": ["HSE06 single point (11 atoms, 3×3×3 k-mesh): 8 s on 16 vCPUs (AMD EPYC).", "HSE06 DFPT permittivity and Born charges with their ground state (11 atoms, 3×3×3 k-mesh, further k-points of its own for the field's response): 33 s on 16 vCPUs (AMD EPYC).", "Together these used 11 vCPU-minutes."]}}